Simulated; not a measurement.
{"formula": "Pb2NbO2(SeO3)2Cl", "space_group": "P2_1", "property": "surface energy and band edges", "of": {"face": "(1 0 -2)", "termination": "O (out of OSe), with Se (out of OSe) at 0.65 Å and O at 1.39 Å beneath it as cut"}, "method": {"name": "r²SCAN on a slab, with HSE06 for the band edges that are marked so", "program": "dft", "known_error": "In our tests on ten faces, ionisation energies were on average 0.4 eV off in HSE06 and 0.8 in r²SCAN, and up to 1.1 and 1.7 too low (MgO), and seven faces' affinities 0.3 and 0.4 eV off on average, and up to 0.9 and 1.2; the surface energy is untested."}, "notes": ["The cut isn't flat, but goes round some atoms.", "The cut breaks 2.2 Nb–O (2.24 Å) and 2.2 Pb–O (2.59 Å) bonds per nm², for the two new faces together.", "The slab is bare and stoichiometric. A learned potential (PET-OMat) chose its cut and starting positions, from which r²SCAN relaxed it, with its middle held. A reconstruction may have been missed.", "The remaining notes are on the crystal's structure and ground state.", "The gap in r²SCAN is typically 20 to 30% too narrow, by our tests."], "structure": {"cell": {"a": 8.656, "b": 5.429, "c": 10.803, "beta": 112.31}, "sites": [["Pb", "2a", 0.1837, 0, 0.202], ["Pb", "2a", 0.3122, 0.4523, 0.5213], ["Nb", "2a", 0.342, 0.4465, 0.9302], ["Se", "2a", 0.1142, 0.9479, 0.7932], ["Se", "2a", 0.483, 0.4443, 0.2715], ["Cl", "2a", 0.1421, 0.9306, 0.4523], ["O", "2a", 0.0918, 0.3998, 0.2654], ["O", "2a", 0.1262, 0.2184, 0.8807], ["O", "2a", 0.1759, 0.7344, 0.923], ["O", "2a", 0.3185, 0.3815, 0.1267], ["O", "2a", 0.3289, 0.505, 0.7648], ["O", "2a", 0.421, 0.6967, 0.3339], ["O", "2a", 0.4383, 0.2198, 0.3672], ["O", "2a", 0.4695, 0.1415, 0.9637]], "relaxed_in": "r²SCAN", "starting_structure": "a measured one from the Crystallography Open Database", "slab": {"atoms": 84, "thickness_A": 15.7, "surface_cell": {"a": 5.43, "b": 16.56, "gamma": 90.0}}}, "values": {"surface_energy_J_per_m2": 0.3, "ionisation_energy_eV": 6.97, "electron_affinity_eV": 4.21, "ionisation_energy_hse06_eV": 7.47, "electron_affinity_hse06_eV": 3.88, "gap_at_face_eV": 2.77, "tensile_surface_stress_averaged_over_directions_N_per_m": 0.4, "outer_atoms_move_out_from_slab_middle_A": {"O": 0.12}}, "ground_state": {"method": "r²SCAN", "program": "dft", "energy_above_hull_meV_per_atom": 0, "magnetic_order": "none"}, "notes_on_the_results": {"notes": ["The values leave out spin–orbit coupling, which takes the crystal's gap from 2.77 to 2.76 eV, and can move both band edges."]}, "run_times": {"this_property": ["The learned potential PET-OMat, first guess at the structure, which DFT may not use (28 atoms): 11 s on 4 vCPUs (Intel Xeon).", "The learned potential PET-OMat, screening and relaxations of candidate slabs, 3 runs (at most 128 atoms): from 2.6 min (1 face) to 14 min (13 faces) on 16 vCPUs (AMD EPYC), summing to 23 min.", "r²SCAN relaxation in a fixed cell, 6 runs (cell with vacuum): from 33 s (56 atoms, 3 k-points, 9 steps) to 60 s (84 atoms, 6 k-points, 9 steps) on 16 vCPUs, summing to 4.5 min.", "r²SCAN single point, 10 runs: from 14 s (28 atoms, 40 k-points) to 71 s (84 atoms, 8 k-points, cell with vacuum) on 16 vCPUs, summing to 5.5 min.", "r²SCAN single point, 2 runs (28 atoms): 68 s (24 k-points) and 91 s (36 k-points) on 4 vCPUs (Intel Xeon).", "r²SCAN single point with band energies, 3 runs (84 atoms, cell with vacuum): from 67 s to 3.0 min (both of those: 8 k-points, bands at 18 k-points) on 16 vCPUs, summing to 6.4 min.", "r²SCAN single point with band energies, 2 runs (28 atoms, bands at 1 k-point): 37 s (16 k-points) and 55 s (30 k-points) on 4 vCPUs (Intel Xeon).", "HSE06 single point with band energies (28 atoms, 30 k-points, bands at 2 k-points): 47 s on 32 vCPUs (Intel Xeon).", "HSE06 single point, 3 runs (56 atoms, cell with vacuum): from 1.8 min (3 k-points) to 2.8 min (6 k-points) on 16 vCPUs, summing to 7.3 min.", "Together these used 13 vCPU-hours.", "These runs were for 3 cuts of its faces together."]}}